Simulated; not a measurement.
{"formula": "PtAs2", "space_group": "Pa-3", "property": "an insulator's quasiparticle gap, as photoemission measures it", "method": {"name": "G₀W₀, starting from the crystal as relaxed in r²SCAN", "program": "dft", "settings": {"start": "r²SCAN"}, "as_run": ["G₀W₀ from r²SCAN, by the DFT code, on the structure that r²SCAN relaxed in the DFT code, with the screening's full dependence on frequency and without spin–orbit coupling or phonons."], "by_quantity": ["band gap, least direct gap: G₀W₀ from r²SCAN"], "in_general": "One step of many-body perturbation theory corrects a starting functional's band edges for screened exchange and correlation. Excitons, phonons and spin–orbit coupling, which usually lower absorption edges, are left out. Started from r²SCAN it averaged 0.1 eV above 24 simple solids' measured gaps, and started from HSE06 0.3, scattering by 0.2. Those tests extrapolated the basis, where this calculation takes the DFT code's correction for it, and their errors needn't hold where compact d or f levels form a band edge. The DFT code calculates the quasiparticle levels. Our own scripts extrapolate them in k-points, apply the DFT code's correction for the incomplete basis, interpolate the corrections onto the crystal's denser bands, and for heavy atoms may estimate spin–orbit coupling from its effect in r²SCAN."}, "notes": ["G₀W₀ from r²SCAN, by the DFT code, on the structure that r²SCAN relaxed in the DFT code, with the screening's full dependence on frequency and without spin–orbit coupling or phonons."], "caution": "Some of these results are doubtful; see the notes after them.", "structure": {"cell": {"a": 6.009}, "sites": [["Pt", "4a", 0, 0, 0], ["As", "8c", 0.384, 0.384, 0.384]], "relaxed_in": "r²SCAN", "starting_structure": "a measured one from the Crystallography Open Database"}, "values": {"band_gap_by_G₀W₀_from_r²SCAN_in_eV": 0.48, "least_direct_gap_by_G₀W₀_from_r²SCAN_in_eV": 1.23, "excess_of_the_least_direct_gap_over_the_band_gap_by_G₀W₀_from_r²SCAN_in_eV": 0.76}, "notes_on_the_results": {"notes": ["Band gap by G₀W₀: 0.48 eV, indirect, from a point near k = (0.37, 0.37, 0) to R. The least direct gap is 1.23 eV, at R. Here k is in the reciprocal axes of the conventional cell.", "In r²SCAN, G₀W₀'s two edge states lie 0.36 eV apart. With bare exact exchange in place of r²SCAN's exchange and correlation they would lie 3.9 eV apart, so screening takes back 3.4 eV. The quasiparticles' weights Z are 0.79 at the top and 0.78 at the bottom.", "Convergence: 54 k-points, with the screening and the empty bands cut off at 100 eV, give an unconverged 0.92 eV between the final edge states. Extrapolating the mesh, from 32 and 54 points, changes that by +0.01 eV. The DFT code's own correction for the incomplete basis, taken from two further runs on that finer mesh, one without it and one with it and with the program's own choice of bands and screening cutoff, changes those states' separation by −0.46 eV. An edge lies between the mesh's points, where the correction is interpolated. The numerical error is about ±0.25 eV, mostly from the basis. That error's share from the basis isn't measured for this crystal, but is taken as 40% of the correction, and at least 0.25 eV.", "The compact d levels of Pt converge very slowly with the basis in GW, so where they form a band edge, the gap rests on the DFT code's correction for that basis, and may be off by a few tenths of an eV. But its accuracy isn't established for Pt, where the error may be larger. Spin–orbit coupling changes r²SCAN's gap by under 0.02 eV."], "on_the_method": {"caveats": ["The compact d levels of Pt converge very slowly with the basis in GW, so where they form a band edge, the gap rests on the DFT code's correction for that basis, and may be off by a few tenths of an eV. But its accuracy isn't established for Pt, where the error may be larger.", "An edge lies between the mesh's points, where the correction is interpolated. The numerical error is about ±0.25 eV, mostly from the basis. That error's share from the basis isn't measured for this crystal, but is taken as 40% of the correction, and at least 0.25 eV."], "uncertainty_of_the_calculation": {"band gap": "0.25 eV"}}}, "run_times": {"this_calculation": ["G₀W₀@r²SCAN quasiparticle energies with their ground state (12 atoms, 32 k-points, 589 bands, 100 eV screening cutoff): 9.2 min on 4 vCPUs (AMD EPYC).", "G₀W₀@r²SCAN quasiparticle energies with their ground state (12 atoms, 54 k-points, 589 bands, 100 eV screening cutoff): 4.3 min on 16 vCPUs (AMD EPYC).", "G₀W₀@r²SCAN quasiparticle energies without the basis correction, with their ground state (12 atoms, 54 k-points, 589 bands, 100 eV screening cutoff): 68 s on 4 vCPUs (Intel Xeon).", "G₀W₀@r²SCAN quasiparticle energies with the basis correction, with their ground state (12 atoms, 54 k-points, 409 bands, 100 eV screening cutoff): 68 s on 4 vCPUs (Intel Xeon).", "r²SCAN single point with band energies, 2 runs (12 atoms, 5×5×5 k-mesh): 7 s (bands at 8 k-points) and 11 s (bands at 2 k-points) on 4 vCPUs (AMD EPYC).", "r²SCAN+SOC single point with band energies (12 atoms, 5×5×5 k-mesh, with a search for the band edges over many further k-points): 2.6 min on 16 vCPUs (AMD EPYC).", "Together these used 2.6 vCPU-hours."]}}